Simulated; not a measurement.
{"formula": "GaPCl", "space_group": "R-3m", "property": "band gap", "method": {"name": "HSE06, without phonons or spin–orbit coupling, but for the values that name the coupling", "program": "dft", "known_error": "In our tests on 150 semiconductors to which it gave 1 to 4 eV, HSE06 missed the measured gap by 0.3 eV on average, and was up to about 1 eV too narrow in ionic ones."}, "notes": ["Coordinates of k are in the reciprocal axes of the conventional cell."], "values": {"band_gap_eV": 1.72, "gap_type": "direct", "valence_top_at": "zone-boundary point k = (0, 0, 1.5)", "conduction_bottom_at": "zone-boundary point k = (0, 0, 1.5)", "least_direct_gap_eV": 1.72, "band_gap_with_spin_orbit_eV": 1.69}, "structure": {"cell": {"a": 3.881, "c": 32.552}, "sites": [["Ga", "6c", 0, 0, 0.2248], ["P", "6c", 0, 0, 0.4662], ["Cl", "6c", 0, 0, 0.2901]], "relaxed_in": "r²SCAN+rVV10", "starting_structure": "a calculated one from the Alexandria database"}, "ground_state": {"method": "r²SCAN+rVV10", "program": "dft", "energy_above_hull_meV_per_atom": 36, "band_gap_eV": 1.22, "magnetic_order": "none"}, "notes_on_the_results": {"notes": ["The gap with spin–orbit coupling is HSE06's, less the 0.03 eV that the coupling takes from the gap in r²SCAN on this structure.", "The remaining notes are on the crystal's structure and ground state.", "The crystal's relaxation began in space group C2/m with 6 atoms in the primitive cell, and ended within 0.03 Å of the higher symmetry of space group R-3m."]}, "run_times": {"this_property": ["HSE06 single point with band energies (6 atoms, 98 k-points, bands at 5 k-points): 18 s on 16 vCPUs (Intel Xeon).", "r²SCAN single point, 2 runs (6 atoms): 7 s (72 k-points) and 12 s (300 k-points) on 4 vCPUs (Intel Xeon).", "r²SCAN single point with band energies, 2 runs (6 atoms, 72 k-points): 6 s (bands at 18 k-points) and 11 s (bands at 137 k-points) on 4 vCPUs (Intel Xeon).", "r²SCAN+SOC single point with band energies (6 atoms, 72 k-points, with a search for the band edges over many further k-points): 8 s on 16 vCPUs (Intel Xeon).", "Together these used 9.3 vCPU-minutes.", "Of these, the runs added for a study of the band edges with spin–orbit coupling (methods run: r²SCAN, r²SCAN+SOC) used 4.5 vCPU-minutes.", "A calculation may also rest on runs that weren't added for it."]}}